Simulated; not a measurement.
{"material": "amorphous Zr₈₇Y₁₃ oxide", "nominal_atomic_percent": {"O": 65.93, "Y": 4.43, "Zr": 29.64}, "how_its_cells_were_made": "The learned potential PET-MAD-S 1.6 cooled 6 melts of about 99 atoms (starting temperature 3600 to 4400 K) at 80 to 830 K/ps, with its pressure corrected to DFT's, to 45% of their starting temperature, and then to 300 K in a few ps. VASP, in r²SCAN+rVV10 without spin, then relaxed each glass's atoms and volume at 0 K. Springs kept the hot anions from pairing. So fast a quench leaves more disorder than a real glass has, and the composition may really crystallise or unmix.", "cell": "Number 1 of 6. One cell's values scatter about the glass's.", "atoms_in_the_cell": {"O": 66, "Y": 4, "Zr": 30}, "structure": {"method": "A learned potential's quench, last relaxed in r²SCAN+rVV10 by our DFT code.", "cubic_cell_side_angstrom": 10.715, "positions_angstrom": {"O": [[7.83, 6.07, 6.95], [2.92, 8.11, 3.51], [8.12, 6.16, 0.18], [8.62, 3.79, 1.69], [7.46, 2.1, 3.53], [8.79, 0.96, 5.32], [2.3, 10.55, 4.77], [3.6, 5.48, 4.6], [3.33, 0.26, 2.23], [10.19, 10.27, 3.8], [10.09, 7.55, 7.51], [7.99, 8.79, 1.26], [5.55, 9.48, 0.54], [9.58, 3.59, 4.12], [2.92, 3.25, 9.04], [2.93, 0.63, 9.92], [5.29, 2.81, 6.8], [0.85, 10.54, 1.52], [5.23, 0.0, 8.95], [5.55, 8.46, 7.17], [8.75, 6.05, 3.6], [4.82, 1.43, 4.7], [0.07, 1.96, 7.54], [0.61, 10.14, 6.84], [3.39, 0.78, 7.07], [7.73, 0.16, 9.78], [7.53, 3.75, 5.63], [2.79, 2.9, 3.72], [4.81, 7.78, 9.5], [8.21, 8.24, 5.32], [5.61, 3.23, 9.35], [8.69, 2.64, 10.25], [10.46, 7.79, 10.15], [7.6, 7.99, 9.08], [0.87, 5.48, 4.59], [5.17, 5.68, 7.08], [0.44, 8.15, 4.96], [5.86, 0.03, 2.69], [6.12, 2.11, 1.05], [0.01, 5.07, 9.65], [0.56, 2.27, 10.21], [10.5, 10.37, 9.78], [8.07, 2.3, 7.53], [3.23, 8.12, 6.35], [10.31, 4.62, 6.97], [3.45, 2.76, 1.07], [0.31, 2.38, 2.1], [3.04, 8.57, 0.98], [3.41, 5.55, 1.42], [6.35, 4.81, 1.87], [0.42, 2.04, 4.82], [5.29, 3.7, 3.7], [5.64, 7.36, 1.99], [2.26, 3.24, 6.46], [8.91, 0.47, 1.62], [0.77, 4.91, 1.72], [2.11, 5.96, 7.03], [7.93, 4.65, 9.01], [6.41, 0.03, 6.44], [5.62, 5.51, 10.28], [8.87, 10.18, 7.59], [2.71, 5.74, 9.5], [5.54, 8.61, 4.3], [2.36, 8.51, 8.89], [0.3, 8.12, 2.02], [6.35, 6.06, 4.27]], "Y": [[7.58, 7.78, 3.18], [9.76, 6.34, 5.53], [1.55, 6.75, 0.7], [4.39, 9.96, 5.74]], "Zr": [[1.38, 9.55, 3.24], [0.97, 3.81, 3.5], [9.04, 6.38, 9.01], [3.92, 4.4, 10.48], [6.71, 4.23, 7.55], [7.02, 0.29, 0.98], [9.58, 2.91, 6.17], [9.95, 9.34, 0.83], [9.46, 1.49, 3.31], [9.63, 9.69, 5.71], [0.43, 8.94, 8.49], [6.47, 7.37, 0.01], [3.8, 9.48, 10.07], [1.89, 1.39, 0.76], [6.39, 7.12, 5.99], [6.75, 1.71, 5.48], [3.91, 3.52, 5.3], [4.7, 1.84, 2.63], [9.39, 1.29, 8.99], [7.12, 3.97, 0.15], [3.73, 7.01, 7.96], [4.56, 9.14, 2.44], [6.96, 9.79, 8.19], [2.18, 6.97, 5.07], [1.6, 1.12, 6.2], [1.41, 4.43, 8.1], [10.29, 3.71, 0.52], [4.3, 1.76, 8.57], [7.63, 4.32, 3.48], [4.78, 5.64, 2.9]]}}, "density": {"method": "The volume that VASP's r²SCAN+rVV10 gave after the learned potential's quench.", "known_error": "It was 4% from the measured density (root mean square) in 45 oxide glasses and dense films.", "g_per_cm3": 5.6}, "thermal_conductivity": {"method": "Calculated by the harmonic theory of Allen and Feldman, in r²SCAN+rVV10 without spin, by our plane-wave PAW DFT code. That relaxed the cell's atoms again at its volume, to 0.003 eV/Å, and found its force constants by perturbation theory, at 500 eV and Γ. They were interpolated to 4×4×4 wavevectors, with the long-ranged forces of the Born charges. A mode's diffusivity sums its couplings to the others by the heat flux, and we gave that sum's delta function a Gaussian's standard deviation of 1.1 meV, which is four spacings of the lower half of the modes. The modes have Bose–Einstein statistics, and the structure is frozen at every temperature. Anharmonicity, the long free paths of sound waves, any electrons' heat and a film's interfaces are left out.", "known_error": "It usually reads low, and it failed its check on films. For about 55 bulk oxide glasses at room temperature, it gave a median 0.8 of the measured value, and 0.65 to 1.1 for eight in ten. About a quarter of those were measured as diffusivities, which we multiplied by our own heat capacities. For 19 oxide and nitride films the median was 0.8 too, but that range was 0.5 to 1.6, and it predicted the changes between one laboratory's films no better than assuming none. In–Zn and In–Ga–Zn oxides read 0.45 to 0.75, and no oxide of Hf or Zr could be checked. Other temperatures are nearly unchecked, and the cold values can be much lower still, as Si₃N₄'s was at 100 K.", "at_300_k_w_per_m_k": 1.09, "along_x_y_and_z_at_300_k_w_per_m_k": [1.08, 1.07, 1.13], "by_temperature_w_per_m_k": {"100 K": 0.537, "150 K": 0.763, "200 K": 0.917, "250 K": 1.02, "300 K": 1.09, "400 K": 1.18, "500 K": 1.22, "600 K": 1.25}}, "dielectric_response": {"method": "Perturbation theory in r²SCAN+rVV10 by our DFT code, on a shifted 2×2×2 mesh, with the ions' part from the harmonic modes at Γ. One soft mode can dominate that part in a cell.", "known_error": "These weren't themselves checked against measurements. In 356 oxide cells both constants were a median 2% above those of a method in VASP, whose static constant erred by about 25% against measured oxides. That one was 1.6 to 1.8 times too high for five of nine films with much La or Zr, and only 0.4 to 0.6 of the four highest measured constants, those of Nb₂O₅, SrTa₂O₆, LaLuO₃ and a bismuth borate.", "electronic_dielectric_constant": 4.76, "static_dielectric_constant": 28.8, "mean_born_charges_e": {"O": -2.6, "Y": 4.02, "Zr": 5.19}}, "notes_on_the_results": {"remarks": ["1 of the 6 melts showed Bragg peaks at first, and ended amorphous only when cooled again, faster."]}, "run_times": ["r²SCAN+rVV10 relaxation, perturbation theory with a field and Allen–Feldman sums in our DFT code (100 atoms): 507 s on 16 vCPUs (AMD EPYC)."]}